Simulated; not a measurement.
{"formula": "KTl2BrF2", "space_group": "P2_1/m", "property": "effective masses", "method": {"name": "r²SCAN+rVV10 without spin–orbit coupling or phonons, as the bare bands' conductivity masses, averaged over each edge's carriers at 300 K", "program": "The DFT code and BoltzTraP2 26.3.1", "known_error": "Without spin–orbit coupling, masses in compounds of Tl, Pb, Bi, Po or At can be far off, and in our tests on two lead chalcogenides were about four times the measured ones or more."}, "notes": ["A carrier's mass is the harmonic mean over directions.", "The distance to the next band is the least at one k-point, among the states within 0.1 eV of the edge.", "Spin–orbit coupling on its heavy atoms can change the masses markedly.", "Coordinates of k are in the reciprocal axes of the conventional cell.", "The remaining notes are on the crystal's structure and ground state.", "Without spin–orbit coupling, the gap in r²SCAN+rVV10 of a halide of Tl or Pb is typically about 10% too narrow.", "With spin–orbit coupling a gap in r²SCAN+rVV10 is usually too narrow, so it needn't be nearer the real one than the gap without."], "caution": "The crystal's structure or ground state is in some doubt; see the notes after the results.", "structure": {"cell": {"a": 7.097, "b": 6.162, "c": 7.21, "beta": 106.11}, "sites": [["K", "2e", 0.1605, 0.25, 0.4529], ["Tl", "2e", 0.0709, 0.25, 0.9463], ["Tl", "2e", 0.5865, 0.25, 0.195], ["Br", "2e", 0.6513, 0.25, 0.674], ["F", "4f", 0.1396, 0.5067, 0.7268]], "relaxed_in": "r²SCAN+rVV10", "starting_structure": "a calculated one from the Alexandria database"}, "values": {"electron_mass_mₑ": 0.83, "electron_masses_by_direction_mₑ": {"along b": 0.55, "at 10° from a": 0.77, "at 10° from the normal to the ab plane": 2.0}, "electron_density_of_states_mass_mₑ": 1.9, "effective_density_of_conduction_states_at_300_K_per_cm3": 6.5e+19, "conduction_bottom_at": "near k = (0.01, 0.19, −0.42)", "distance_to_the_next_conduction_band_eV": 0.39, "hole_mass_mₑ": 1.0, "hole_masses_by_direction_mₑ": {"at 13° from [101]": 0.59, "along b": 1.2, "at 12° from [10−1]": 2.0}, "hole_density_of_states_mass_mₑ": 1.1, "effective_density_of_valence_states_at_300_K_per_cm3": 2.9e+19, "valence_top_at": "zone-boundary point k = (0.5, 0, −0.5)", "distance_to_the_next_valence_band_eV": 0.44}, "ground_state": {"method": "r²SCAN+rVV10", "program": "dft", "energy_above_hull_meV_per_atom": 28, "magnetic_order": "none"}, "notes_on_the_results": {"notes": ["The remaining notes are on the crystal's structure and ground state.", "The crystal's strongest bonds, judged by their lengths, formed layers before its relaxation, and now form a three-dimensional network."]}, "run_times": {"this_property": ["r²SCAN+rVV10 single point with band energies, 5 runs (12 atoms, 36 k-points): from 7 s (bands at 60 k-points) to 22 s (bands at 320 k-points) on 16 vCPUs, summing to 74 s.", "r²SCAN+rVV10 single point with band energies, 2 runs (12 atoms, 36 k-points): 9 s (bands at 1 k-point) and 13 s (bands at 9 k-points) on 4 vCPUs (Intel Xeon).", "BoltzTraP2, band interpolation and Boltzmann transport (12 atoms, 4 bands, 572 irreducible k-points): 17 s on 4 vCPUs (AMD EPYC).", "Together these used 22 vCPU-minutes."]}}